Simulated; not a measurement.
{"formula": "AgIBr4", "space_group": "C2/c", "property": "orbital make-up of the electronic states", "method": {"name": "r²SCAN+rVV10, with Löwdin's projections of the states", "program": "our DFT code", "known_error": "In our tests on 61 crystals, our DFT code and VASP agreed within 0.05 eV on a centre and 1 point on a share nine times in ten, but another choice of orbitals often changes a share by 10 to 60% of itself, and typically moves a centre by 0.1 eV, or by 0.3 for an early metal's d and 0.7 for a metal's p."}, "notes": ["Our DFT code projects the states on free atoms' orbitals, made orthogonal by Löwdin's method, and our own script averages over energy, so counts and shares are approximate.", "A shell's centre is the mean energy of the middle 80% of its filled states, over all its element's atoms, and its marks are the means around their 10% and 90% points. Its count includes its share of the bonds, so a formally empty shell has one too.", "Energies are from the valence-band top, and states are counted down to −12 eV, or −17 for I 5p and Br 4p. A shell may have gaps between its marks, so its centre is a mean and needn't be a level. Weight in a distant band can pull a mark far out, and the centre too.", "The shares of the highest filled and the lowest empty state are means over any states that are degenerate with them. Those within 0.3 eV can differ, since a flatter band nearby can outweigh that state.", "The rest of the states lies in shells that aren't named, such as most elements' outer s, or in no orbital, as between the atoms. Most metals' empty p shells aren't projected on, so their neighbours' counts and shares take in part of that weight.", "These states are calculated without spin–orbit coupling, which would split Br 4p and I 5p.", "The remaining notes are on the crystal's structure and ground state.", "r²SCAN+rVV10 puts Cu's and Ag's filled d levels too high, so such a compound's gap is typically 1 to 2 eV too narrow, and can close."], "values": {"filled_shells": {"Ag 4d": {"electrons_per_atom": 9.9, "centre_eV": -1.9, "lower_mark_eV": -3.1, "upper_mark_eV": -0.3}, "I 5p": {"electrons_per_atom": 4.2, "centre_eV": -3.8, "lower_mark_eV": null, "upper_mark_eV": -0.8}, "Br 4p": {"electrons_per_atom": 5.3, "centre_eV": -1.91, "lower_mark_eV": -4.3, "upper_mark_eV": -0.4}}, "shares_within_0.3_eV_of_the_valence_band_top_percent": {"Br 4p": 62, "Ag 4d": 31, "I 5p": 5, "the rest": 2}, "shares_within_0.3_eV_of_the_conduction_band_bottom_percent": {"Br 4p": 51, "I 5p": 44, "Ag 4d": 1, "the rest": 5}, "shares_of_the_highest_filled_state_percent": {"Br 4p": 61, "Ag 4d": 28, "I 5p": 10, "the rest": 1}, "shares_of_the_lowest_empty_state_percent": {"Br 4p": 49, "I 5p": 44, "Ag 4d": 1, "the rest": 6}}, "structure": {"cell": {"a": 7.306, "b": 14.763, "c": 7.266, "beta": 88.84}, "sites": [["Ag", "4e", 0, 0.253, 0.25], ["I", "4e", 0, 0.8749, 0.25], ["Br", "8f", 0.1929, 0.125, 0.0639], ["Br", "8f", 0.1827, 0.3757, 0.4501]], "relaxed_in": "r²SCAN+rVV10", "starting_structure": "a calculated one from the Alexandria database"}, "ground_state": {"method": "r²SCAN+rVV10", "program": "our DFT code", "energy_above_hull_meV_per_atom": 20, "magnetic_order": "none"}, "notes_on_the_results": {"notes": ["Part of I 5p lies far down, among the s bands, which pull its lower mark down to −7.1 eV, so that isn't given as a value.", "The remaining notes are on the crystal's structure and ground state.", "Another structure of this formula, one built by analogy with a form of AgAuCl₄, in space group C2/c too but with its atoms arranged differently, lies 14 meV per atom below the crystal."]}, "run_times": {"this_property": ["Our DFT code, r²SCAN+rVV10 single point with density of states (12 atoms, 4×4×4 k-mesh, 648-point k-mesh for the density of states): 32 s on 16 vCPUs (AMD EPYC)."]}}